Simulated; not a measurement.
{"material": "amorphous Si₅₀H₄₀N₁₀ at 1.798 g/cm³", "nominal_atomic_percent": {"H": 40.0, "N": 10.0, "Si": 50.0}, "how_its_cells_were_made": "Learned potentials (NEPs) cooled 6 melts of about 140 atoms (starting temperature 2600 to 3000 K) at 5.8 to 24 K/ps, at the stated density. Of several coolings of each, the amorphous one of lowest energy was annealed by the learned potential PET-MAD. The amorphous ones were 5 from NEP89 and 1 from the NEP fitted to PBEsol. VASP, in r²SCAN+rVV10 without spin, then relaxed each glass's atoms at 0 K. Springs hindered gas molecules from forming while it was hot. The density is an input. So fast a quench leaves far more dangling bonds than a real film has, and the composition may really crystallise or unmix.", "caution": "Some of these results are doubtful; see the notes after them.", "cell": "Number 1 of 6. One cell's values scatter about the glass's.", "atoms_in_the_cell": {"H": 56, "N": 14, "Si": 70}, "structure": {"method": "A learned potential's quench, last relaxed in r²SCAN+rVV10 by our DFT code.", "cubic_cell_side_angstrom": 12.701, "positions_angstrom": {"H": [[2.52, 11.38, 10.65], [0.3, 0.34, 3.6], [7.38, 1.18, 8.71], [1.84, 11.94, 5.74], [8.56, 10.62, 12.53], [11.25, 8.33, 10.42], [8.22, 10.73, 3.18], [0.81, 10.61, 9.12], [5.27, 12.66, 3.42], [3.53, 9.01, 10.81], [0.88, 9.85, 5.39], [2.85, 1.38, 10.74], [9.51, 11.57, 7.83], [10.87, 8.23, 7.91], [10.97, 0.09, 6.08], [0.96, 7.84, 0.87], [9.87, 6.96, 12.33], [12.36, 10.07, 3.57], [11.35, 1.59, 3.34], [9.98, 10.25, 6.95], [8.95, 8.55, 11.03], [10.02, 12.19, 9.32], [3.26, 10.26, 4.73], [10.4, 6.6, 10.16], [9.11, 10.62, 4.58], [3.54, 9.87, 9.05], [3.53, 7.4, 9.05], [11.46, 11.91, 2.32], [8.15, 0.2, 4.42], [4.76, 7.75, 6.18], [1.7, 11.48, 0.04], [6.94, 8.91, 12.56], [7.23, 9.97, 10.49], [11.91, 10.88, 7.43], [11.23, 2.36, 5.48], [1.47, 9.73, 10.95], [0.64, 4.14, 8.76], [0.08, 10.43, 11.51], [0.01, 6.32, 8.88], [9.33, 5.56, 9.5], [10.66, 8.01, 2.84], [4.98, 11.64, 11.58], [4.52, 1.02, 12.41], [0.64, 1.33, 12.49], [2.77, 9.37, 6.83], [5.57, 10.7, 0.7], [11.95, 7.6, 12.55], [7.15, 12.49, 1.34], [3.08, 3.09, 9.15], [0.92, 3.24, 10.81], [0.76, 8.08, 7.0], [11.57, 9.73, 1.31], [10.44, 5.61, 1.52], [6.36, 6.68, 7.33], [10.95, 8.74, 5.15], [11.85, 12.0, 12.62]], "N": [[7.76, 12.4, 10.8], [8.27, 10.34, 4.1], [7.85, 8.46, 8.62], [9.66, 6.53, 9.46], [4.52, 11.98, 3.35], [5.09, 11.47, 10.59], [7.32, 9.02, 6.33], [0.6, 9.56, 11.43], [5.76, 11.14, 5.66], [8.93, 6.66, 6.77], [6.68, 11.21, 8.29], [5.65, 9.36, 3.92], [8.0, 0.21, 0.96], [9.2, 10.77, 7.3]], "Si": [[5.8, 2.65, 10.84], [10.93, 7.57, 4.23], [10.86, 0.21, 11.99], [12.47, 8.09, 11.25], [7.53, 7.56, 7.16], [4.64, 10.68, 4.43], [8.66, 12.08, 12.26], [12.29, 10.68, 2.21], [6.69, 6.07, 10.98], [0.09, 6.18, 4.55], [3.85, 8.33, 12.09], [3.18, 12.45, 2.4], [7.58, 1.33, 10.2], [3.87, 4.86, 7.56], [10.45, 2.22, 0.44], [3.4, 7.2, 2.55], [1.12, 2.2, 6.34], [3.48, 5.18, 1.18], [2.26, 8.56, 1.05], [12.7, 4.44, 2.96], [0.81, 6.3, 10.14], [7.04, 4.21, 9.53], [6.34, 1.72, 6.25], [0.09, 11.65, 8.34], [2.32, 6.99, 4.63], [9.16, 3.07, 9.93], [3.69, 1.39, 0.89], [3.06, 3.37, 5.89], [1.22, 4.34, 0.9], [9.55, 5.92, 5.28], [1.44, 1.99, 0.86], [10.95, 2.86, 2.67], [3.73, 0.14, 8.08], [10.72, 2.2, 8.42], [3.8, 1.91, 9.71], [7.84, 5.16, 3.83], [10.34, 1.44, 6.23], [8.66, 3.01, 3.25], [12.5, 3.53, 7.7], [1.67, 8.77, 6.03], [5.66, 9.2, 0.57], [10.35, 6.84, 7.74], [11.59, 5.27, 6.4], [11.27, 0.25, 9.63], [5.78, 12.16, 7.05], [1.46, 1.12, 3.08], [8.2, 1.95, 1.13], [0.22, 4.41, 11.42], [6.43, 3.29, 0.42], [4.68, 3.2, 2.04], [1.42, 3.13, 4.24], [8.33, 1.55, 5.06], [5.58, 8.14, 2.67], [6.89, 9.91, 4.98], [8.23, 7.68, 10.07], [3.63, 11.21, 9.68], [6.69, 11.26, 10.04], [10.61, 3.94, 11.63], [1.66, 0.06, 6.97], [4.95, 2.88, 4.57], [7.77, 9.97, 7.72], [1.79, 10.85, 1.39], [5.99, 4.89, 5.23], [7.38, 5.46, 0.46], [7.57, 6.94, 2.29], [4.24, 6.39, 5.85], [4.33, 6.08, 11.61], [3.1, 6.05, 9.55], [6.08, 3.86, 7.38], [9.67, 5.62, 0.24]]}}, "density": {"method": "It's an input.", "g_per_cm3": 1.8}, "pressure": {"method": "The static pressure at that density, in r²SCAN+rVV10 by our DFT code.", "known_error": "It was within 1.5 GPa of VASP's in 19 films. It depends on the quench, and isn't a prediction of a deposited film's stress.", "gpa": 0.1}, "thermal_conductivity": {"method": "Calculated by the harmonic theory of Allen and Feldman, in r²SCAN+rVV10 without spin, by our plane-wave PAW DFT code. That relaxed the cell's atoms again at its volume, to 0.003 eV/Å, and found its force constants by perturbation theory, at 500 eV and the k-point (¼, ¼, ¼). They were interpolated to 4×4×4 wavevectors, with the long-ranged forces of the Born charges. A mode's diffusivity sums its couplings to the others by the heat flux, and we gave that sum's delta function a Gaussian's standard deviation of 1.1 meV, which is four spacings of the lower half of the modes. The modes have Bose–Einstein statistics, and the structure is frozen at every temperature. Anharmonicity, the long free paths of sound waves, any electrons' heat and a film's interfaces are left out.", "known_error": "It failed its check, and can read far too low. For 17 films of silicon nitride, silicon and carbon at room temperature, it gave a median 0.7 of the measured value, and 0.4 to 1.0 for eight in ten. It told them apart no better than one constant does. Hydrogenated silicon came out at a third of the measured value, and a bulk diamond-like carbon at under a tenth. Three carbon films read 0.8 to 1.5 at room temperature, and 0.4 to 0.9 at 100 K.", "at_300_k_w_per_m_k": 0.474, "along_x_y_and_z_at_300_k_w_per_m_k": [0.471, 0.407, 0.543], "by_temperature_w_per_m_k": {"100 K": 0.284, "150 K": 0.367, "200 K": 0.418, "250 K": 0.452, "300 K": 0.474, "400 K": 0.5, "500 K": 0.515, "600 K": 0.523}}, "dielectric_response": {"method": "Perturbation theory in r²SCAN+rVV10 by our DFT code, on a shifted 2×2×2 mesh, with the ions' part from the harmonic modes at Γ. One soft mode can dominate that part in a cell.", "known_error": "These weren't checked against measurements, and defect levels in a quenched cell's gap can inflate them. In 16 cells the electronic constant was a median 7% above that of a method in VASP, and the static one 11%.", "electronic_dielectric_constant": 7.05, "static_dielectric_constant": 8.57, "mean_born_charges_e": {"H": -0.35, "N": -2.39, "Si": 0.76}}, "notes_on_the_results": {"caution": ["Some or all of this glass's cells have partly unmixed, into domains about as wide as a cell. So the values can depend on the cell's size, and needn't be a uniform glass's."]}, "run_times": ["r²SCAN+rVV10 relaxation, perturbation theory with a field and Allen–Feldman sums in our DFT code (140 atoms): 2,001 s on 16 vCPUs (AMD EPYC)."]}